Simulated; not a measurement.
{"film": "amorphous In–Zn oxide (In:Zn = 1:2)", "defect": "an oxygen vacancy", "method": "Plane-wave PAW DFT in VASP 6.6.1, with the potentials In_d, Ga_d_GW, Zn, O and H, at 450 eV, in a periodic amorphous cell of about 72 metal atoms, made self-consistent at the one k-point (¼, ¼, ¼). Each run begins with a rough one in PBEsol, which in a charged cell gives a BRMIX warning, as it starts from neutral atoms. Every run is a single point at a structure that r²SCAN relaxed in our DFT code, in a cell that a learned potential had quenched. A defect's structure is a minimum from a search about one site. It needn't be the lowest there, nor its charge the stable one. The cell has one defect for about 100 O, and a uniform background cancels any charge. Its O are matched to the perfect film's by the least movement, which also names any vacant site, and a distance from the defect is from the nearest of that site and its H. The O K edge is the absorption of X-rays by one O's 1s electron, in the dipole approximation, as the mean of three polarisations. The cell is made self-consistent, without spin, with a whole 1s electron or half of one taken from that O and from the cell, in the meta-GGA r²SCAN or LAK. With that density held, the empty levels are found at four special k-points. A line's energy is its level, plus the cost in total energy of the whole hole in the same functional, plus one constant for each method, which puts crystalline ZnO's highest peak at 537.6 eV, the median of seven published spectra, which span 1.1 eV. Lines are Gaussians, 1 eV wide at half height, and there are no vibrations or excitations of a second electron. Everything is for 528 to 548 eV. The edge is where the cross-section first reaches 0.25 Mb, the mean energy is weighted by it, and a peak is a maximum that stands out by 3% of the highest. An initial-state shift is the depth of r²SCAN's 1s level with no hole, less the mean in the perfect cell. For that, the levels of the half of the atoms that lie furthest from the defect are aligned with the perfect cell's. The O is the hydroxyl's, or at a vacancy the one within 4 Å whose level the vacancy changes most, up or down. It's compared with the O at the same site of the perfect film. A film's spectrum would be the mean over all its O. In, Ga and Zn count as bonded to O within 2.65, 2.35 and 2.5 Å, and to H within 2.45, 2.2 and 2.25, and H to O within 1.3.", "film's_making": "The film is modelled by 7 cubic, periodic and stoichiometric cells of 156 atoms, with no surface and no hydrogen of their own. A learned potential cooled each from a melt, at 10 K/ps from 1,900 to 700 K, at no pressure. 1 more of this film's cells was dropped for beginning to crystallise. r²SCAN relaxed the cells to zero pressure, though a cube keeps a shear stress of about 1 GPa, and aged them: it put a vacancy (neutral, and +2) or a proton at each O, or a hydride beside each metal atom, relaxed, undid that and relaxed again, and kept any form that was over 0.04 eV lower with no O–O or metal–metal bond. A wider search can still find lower ones. A sputtered or ALD film isn't made so, and its structure may differ.", "known_errors": "At three sites in r²SCAN with a whole hole, a 3×3×3 mesh in place of the four k-points changed the cross-section by 1% on average, and moved the edge and peaks by at most 0.1 eV, though a faint peak can come or go. No larger cell was tried, and no second code has repeated a spectrum.", "lab_check": "Six measured peaks of crystalline β-Ga₂O₃, In₂O₃ and Mg(OH)₂ were compared with our nearest ones. On the scale that we had fixed beforehand, from the highest peaks of ZnO and MgO, r²SCAN's with a whole hole were 1.0 eV off on average, or 30% of the peaks' spacing, which misses our bar of 15%. That matched different peaks of MgO, so after seeing the spectra we set the scale here on ZnO alone. On it the miss is 0.5 eV (15%) with a whole hole in either functional, which is no fresh test. Half a hole does as well on the oxides, but gives no separate first peak in the hydroxide. The heights weren't checked, and we found no measured spectrum of a film like these or of a defect.", "series": "O K edges: oxygen vacancies in amorphous In–Zn oxide (In:Zn = 1:2)", "cell": {"name": "cell 7, site 108", "atoms_with_no_defect": "In24 Zn48 O84", "side_Å": 12.44, "film's_density_g/cm³": 6.17}, "charge": "0", "metals_about_the_vacant_site_in_the_perfect_film": "InZn3", "atoms_within_4_Å_of_the_defect_or_described_below,_by_their_numbers_in_this_cell,_xyz_in_Å": "the vacant site: 0.00 0.00 0.00; Zn 30: 1.48 0.05 0.92; In 4: 1.07 1.84 -1.03; Zn 31: -1.85 0.00 1.54; Zn 68: -0.38 -1.70 -2.09; O 105: -2.67 1.05 0.19; O 146: -0.76 1.68 -2.28; Zn 35: -2.32 0.63 -1.72; O 140: 1.32 0.19 2.85; O 82: 2.78 -1.36 0.81; O 88: 2.88 0.27 -1.59; O 98: -2.22 -1.24 -2.20; O 149: -2.23 -1.81 1.98; O 141: 0.49 -0.80 -3.44; O 127: 0.24 -3.40 -1.58; O 85: -1.66 0.97 3.23; Zn 51: 2.35 -0.79 -3.09", "about_this_form": ["In r²SCAN this form's highest filled level lies 0.3 to 0.7 eV under the conduction edge. ", "The perfect film here is a lower form of the cell, to which the search for this defect led."], "O": "atom 141", "is": "the most changed O within 4 Å", "neighbours_(and_how_many_O_each_metal_has)": "Zn at 1.84 Å (3 O), Zn at 1.89 Å (4 O), In at 2.02 Å (5 O)", "from_the_defect_Å": 3.56, "in_the_perfect_film": "Zn at 1.85 Å (3 O), Zn at 1.97 Å (4 O), In at 2.11 Å (5 O), In at 2.46 Å (6 O)", "moved_from_there_Å": 0.8, "initial-state_shift_in_r²SCAN_eV": -0.17, "of_which_the_change_from_the_perfect_film_eV": -0.45, "absorption_in_the_perfect_film": {"cross-section_in_Mb_at_every_0.5_eV_from_528_eV": {"r²SCAN, whole hole": "0.00 0.00 0.00 0.00 0.00 0.02 0.09 0.29 0.62 0.76 0.64 0.51 0.51 0.62 0.66 0.70 0.80 0.80 0.84 0.91 0.87 0.76 0.69 0.63 0.60 0.54 0.47 0.40 0.37 0.39 0.40 0.39 0.35 0.35 0.34 0.34 0.34 0.34 0.36 0.36 0.35", "r²SCAN, half a hole": "0.00 0.00 0.00 0.00 0.02 0.06 0.16 0.37 0.64 0.75 0.66 0.55 0.62 0.66 0.68 0.76 0.77 0.79 0.93 1.03 1.03 0.97 0.88 0.84 0.79 0.69 0.56 0.49 0.50 0.52 0.51 0.46 0.43 0.42 0.40 0.40 0.38 0.39 0.39 0.38 0.39", "LAK, whole hole": "0.00 0.00 0.00 0.00 0.01 0.04 0.13 0.38 0.69 0.72 0.56 0.46 0.50 0.62 0.65 0.71 0.79 0.77 0.80 0.87 0.82 0.72 0.66 0.61 0.57 0.52 0.45 0.39 0.36 0.38 0.38 0.37 0.35 0.34 0.34 0.33 0.34 0.35 0.35 0.34 0.33"}, "peaks_in_eV_(and_Mb)": {"r²SCAN, whole hole": "532.4 (0.76), 537.6 (0.91), 542.9 (0.40)", "r²SCAN, half a hole": "532.5 (0.75), 537.7 (1.04)", "LAK, whole hole": "532.2 (0.75), 537.5 (0.87), 542.9 (0.38)"}, "edge_eV": {"r²SCAN, whole hole": 531.42, "r²SCAN, half a hole": 531.25, "LAK, whole hole": 531.28}, "mean_energy_eV": {"r²SCAN, whole hole": 538.55, "r²SCAN, half a hole": 538.7, "LAK, whole hole": 538.49}}, "absorption_with_the_defect": {"cross-section_in_Mb_at_every_0.5_eV_from_528_eV": {"r²SCAN, whole hole": "0.00 0.00 0.00 0.00 0.00 0.03 0.12 0.26 0.40 0.60 0.67 0.56 0.46 0.53 0.68 0.77 0.81 0.89 1.02 1.05 0.90 0.69 0.54 0.52 0.54 0.51 0.46 0.44 0.44 0.42 0.40 0.40 0.39 0.34 0.32 0.34 0.33 0.31 0.32 0.31 0.31", "r²SCAN, half a hole": "0.00 0.00 0.00 0.00 0.03 0.08 0.18 0.29 0.47 0.65 0.63 0.50 0.46 0.55 0.66 0.71 0.79 0.98 1.18 1.23 1.07 0.84 0.73 0.71 0.71 0.65 0.61 0.59 0.56 0.52 0.52 0.51 0.45 0.40 0.41 0.39 0.36 0.37 0.36 0.35 0.36", "LAK, whole hole": "0.00 0.00 0.00 0.00 0.01 0.05 0.16 0.27 0.40 0.60 0.64 0.52 0.46 0.54 0.70 0.77 0.80 0.88 1.00 1.02 0.86 0.64 0.50 0.49 0.53 0.50 0.46 0.43 0.42 0.41 0.38 0.38 0.38 0.33 0.31 0.33 0.33 0.31 0.31 0.31 0.30"}, "peaks_in_eV_(and_Mb)": {"r²SCAN, whole hole": "532.9 (0.68), 537.3 (1.06), 540.0 (0.54)", "r²SCAN, half a hole": "532.7 (0.67), 537.3 (1.24)", "LAK, whole hole": "532.8 (0.65), 537.3 (1.03), 540.0 (0.53)"}, "edge_eV": {"r²SCAN, whole hole": 531.47, "r²SCAN, half a hole": 531.34, "LAK, whole hole": 531.4}, "mean_energy_eV": {"r²SCAN, whole hole": 538.59, "r²SCAN, half a hole": 538.8, "LAK, whole hole": 538.53}}, "change_from_the_perfect_film_eV": {"edge": {"r²SCAN, whole hole": 0.04, "r²SCAN, half a hole": 0.09, "LAK, whole hole": 0.12}, "mean energy": {"r²SCAN, whole hole": 0.04, "r²SCAN, half a hole": 0.11, "LAK, whole hole": 0.05}}, "run_times": ["r²SCAN ground state, with core levels and field gradients, in VASP, 2 runs (155 to 156 atoms): 237 to 452 s each on 16 vCPUs (AMD EPYC, Intel Xeon).", "r²SCAN single point with a core hole, and its absorption at that density, in VASP, 2 runs (155 to 156 atoms): 1,292 to 1,435 s each on 16 vCPUs (AMD EPYC).", "r²SCAN single point with half a core hole, and its absorption at that density, in VASP, 2 runs (155 to 156 atoms): 1,292 to 1,879 s each on 16 vCPUs (AMD EPYC, Intel Xeon).", "LAK single point with a core hole, and its absorption at that density, in VASP, 2 runs (155 to 156 atoms): 1,151 to 1,666 s each on 16 vCPUs (Intel Xeon).", "LAK ground state, with core levels and field gradients, in VASP, 2 runs (155 to 156 atoms): 578 to 580 s each on 16 vCPUs (AMD EPYC, Intel Xeon)."]}